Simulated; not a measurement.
{"formula": "C14H19ClO", "space_group": "P2_1/m", "property": "band gap", "method": {"name": "HSE06, without phonons or spin–orbit coupling, but for the values that name the coupling", "program": "dft", "known_error": "In our tests on crystals of molecules or rare-gas atoms, HSE06's gap was 2 to 4.6 eV narrower than our G₀W₀'s and 3.8 narrower than one measured band gap, though 0.3 above one edge of absorption."}, "notes": ["Coordinates of k are in the reciprocal axes of the conventional cell."], "values": {"band_gap_eV": 4.15, "gap_type": "direct", "valence_top_at": "zone-boundary point k = (0.5, 0, 0)", "conduction_bottom_at": "zone-boundary point k = (0.5, 0, 0)", "least_direct_gap_eV": 4.15, "band_gap_with_spin_orbit_eV": 4.15}, "structure": {"cell": {"a": 8.175, "b": 6.857, "c": 11.128, "beta": 100.64}, "sites": [["C", "2e", 0.0208, 0.25, 0.4925], ["C", "2e", 0.024, 0.25, 0.149], ["C", "2e", 0.1014, 0.25, 0.2832], ["C", "2e", 0.5291, 0.25, 0.811], ["C", "2e", 0.6059, 0.25, 0.9469], ["C", "2e", 0.6082, 0.25, 0.6023], ["C", "2e", 0.6597, 0.25, 0.7296], ["C", "2e", 0.7229, 0.25, 0.525], ["C", "2e", 0.8307, 0.25, 0.7764], ["C", "2e", 0.894, 0.25, 0.5723], ["C", "2e", 0.946, 0.25, 0.6992], ["C", "2e", 0.961, 0.25, 0.3558], ["C", "4f", 0.4202, 0.0668, 0.7826], ["H", "2e", 0.0784, 0.25, 0.7363], ["H", "2e", 0.4765, 0.25, 0.5628], ["H", "2e", 0.5068, 0.25, 1.0006], ["H", "2e", 0.6779, 0.25, 0.4272], ["H", "2e", 0.8756, 0.25, 0.8742], ["H", "4f", 0.0512, 0.6201, 0.8771], ["H", "4f", 0.1198, 0.6226, 0.6677], ["H", "4f", 0.18, 0.1217, 0.3059], ["H", "4f", 0.318, 0.6204, 0.028], ["H", "4f", 0.3267, 0.0637, 0.8414], ["H", "4f", 0.3559, 0.0665, 0.6876], ["H", "4f", 0.4959, 0.5651, 0.8004], ["O", "2e", 0.1695, 0.25, 0.536], ["Cl", "2e", 0.1793, 0.25, 0.0519]], "relaxed_in": "r²SCAN+rVV10", "starting_structure": "a measured one from the Crystallography Open Database"}, "ground_state": {"method": "r²SCAN+rVV10", "program": "dft", "energy_above_hull_meV_per_atom": 111, "band_gap_eV": 3.24, "magnetic_order": "none"}, "notes_on_the_results": {"notes": ["Spin–orbit coupling doesn't change the gap in r²SCAN on this structure, and so is taken not to change HSE06's.", "The remaining notes are on the crystal's structure and ground state.", "Its volume ends 9% smaller than in the measured structure from which it began. The calculation leaves out thermal and zero-point expansion."]}, "run_times": {"this_property": ["HSE06 single point with band energies (70 atoms, 12 k-points, bands at 6 k-points): 34 s on 16 vCPUs (AMD EPYC).", "r²SCAN single point, 2 runs (70 atoms): 8 s (18 k-points) and 11 s (60 k-points) on 16 vCPUs (AMD EPYC).", "r²SCAN single point with band energies, 3 runs (70 atoms, 18 k-points): from 10 s (bands at 10 k-points) to 16 s (bands at 45 k-points) on 16 vCPUs, summing to 38 s.", "r²SCAN+SOC single point with band energies (70 atoms, 18 k-points, with a search for the band edges over many further k-points): 23 s on 16 vCPUs (AMD EPYC).", "Together these used 30 vCPU-minutes.", "Of these, the runs added for a study of the band edges with spin–orbit coupling (methods run: r²SCAN, r²SCAN+SOC) used 21 vCPU-minutes.", "A calculation may also rest on runs that weren't added for it."]}}